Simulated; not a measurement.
{"formula": "K3Na3MnBr8", "space_group": "R-3m", "property": "electric field gradients and quadrupole couplings", "method": {"name": "r²SCAN+U+rVV10 (U = 1.7 eV on Mn)", "program": "dft", "known_error": "In our tests on 74 crystals, none a known magnet or with a U, 83 quadrupole couplings lay typically 10% from the measured ones, but small ones can be far off, and in four salts with nearly degenerate d orbitals Fe's Mössbauer splittings were mostly 1.6 to 3 times too large."}, "notes": ["The gradients are for atoms at rest. Vzz is the tensor's principal value of largest size. A coupling is the size of eQVzz/h, for the isotope's tabulated quadrupole moment Q (Stone, IAEA, INDC(NDS)-0833, 2021). A site's number counts its element's sites in the structure's order.", "The gradients are those of the magnetic state, whose order, uneven filling of the orbitals or slight distortion can give a site a gradient or an asymmetry that the structure's symmetry forbids. Where it makes a site's atoms differ, the largest is given. An NQR line leaves out the hyperfine field of that order, which would split it.", "The remaining notes are on the crystal's structure and ground state.", "In our tests on five chlorides and bromides, the gap in r²SCAN with a U was up to 1.5 eV too narrow.", "r²SCAN+U+rVV10 can choose the wrong magnetic order, or give one to a crystal that really has none."], "caution": "The crystal's structure or ground state is in some doubt; see the notes after the results.", "structure": {"cell": {"a": 8.502, "c": 22.311}, "sites": [["K", "9d", 0.5, 0, 0.5], ["Na", "9e", 0.5, 0, 0], ["Mn", "3a", 0, 0, 0], ["Br", "6c", 0, 0, 0.2594], ["Br", "18h", 0.1542, 0.8458, 0.0687]], "relaxed_in": "r²SCAN+U+rVV10 (U = 1.7 eV on Mn)", "starting_structure": "a calculated one from the Alexandria database"}, "values": {"sites": {"K": {"Vzz_1e21_V_per_m2": -1.38, "asymmetry": 0.24, "isotope": "39K", "quadrupole_coupling_size_MHz": 2.02, "highest_NQR_line_MHz": 1.02}, "Na": {"Vzz_1e21_V_per_m2": 0.27, "asymmetry": 0.32, "isotope": "23Na", "quadrupole_coupling_size_MHz": 0.671, "highest_NQR_line_MHz": 0.341}, "Mn": {"Vzz_1e21_V_per_m2": 0.41, "asymmetry": 0.0, "isotope": "55Mn", "quadrupole_coupling_size_MHz": 3.27, "highest_NQR_line_MHz": 0.982}, "Br1": {"Vzz_1e21_V_per_m2": 1.5, "asymmetry": 0.0, "Vzz_axis": "along c", "isotope": "79Br", "quadrupole_coupling_size_MHz": 11.2, "highest_NQR_line_MHz": 5.58}, "Br2": {"Vzz_1e21_V_per_m2": 8.71, "asymmetry": 0.17, "Vzz_axis": "towards a neighbouring Mn", "isotope": "79Br", "quadrupole_coupling_size_MHz": 65.0, "highest_NQR_line_MHz": 32.6}}}, "ground_state": {"method": "r²SCAN+U+rVV10", "program": "dft", "energy_above_hull_meV_per_atom": 28, "magnetic_order": "antiferromagnetic", "kind_of_order_is_decided_in_this_method": false}, "notes_on_the_results": {"notes": ["By Löwdin's projections, Br1's p orbital along the axis of Vzz holds 1.92 electrons, and the two across it 1.93 each on average; Br2's p orbital along the axis of Vzz holds 1.87 electrons, and the two across it 1.93 each on average. These counts move charge from anions to cations, so they compare only between sites with like neighbours, and to about 0.03 electron. In our tests an imbalance of under 0.2 electron followed the gradient poorly.", "The remaining notes are on the crystal's structure and ground state.", "The magnetic order is undecided, since the lowest states are too close to rank with confidence. The spins lie 8.5 Å or more apart and hardly couple, so they would be paramagnetic at all but the lowest temperatures.", "The gap depends on the order: in r²SCAN+U+rVV10 and on the same k-points, another state, with a net moment of 5.0 μB per formula unit, has a gap that is 0.16 eV narrower."]}, "run_times": {"this_property": ["r²SCAN+U+rVV10 single point with electric field gradients (30 atoms, 54 k-points, spin-polarised): 99 s on 16 vCPUs (Intel Xeon).", "r²SCAN+U+rVV10 single point (30 atoms, 54 k-points, spin-polarised): 2.1 min on 16 vCPUs (Intel Xeon).", "Together these used 61 vCPU-minutes."]}}